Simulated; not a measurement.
{"formula": "Ca4IrSb", "space_group": "C2/c", "property": "Mössbauer parameters", "of": {"nucleus": "193Ir"}, "method": {"name": "r²SCAN", "program": "dft", "known_error": "These runs use the DFT code's usual PAW data, as the ground state did."}, "notes": ["The hyperfine field rests on the calculated magnetic order, leaves out its orbital and dipolar parts, which can be as large, and isn't given as a value. It has hardly been tested at this nucleus, and may be several times off.", "Spin–orbit coupling is left out, which can move the gradients at and beside Ir and Sb. In our tests it moved some heavy elements' by next to nothing, and Bi's in Bi₂Se₃ by over half.", "The gradients are those of the magnetic state, whose order, uneven filling of the orbitals or slight distortion can give a site a gradient or an asymmetry that the structure's symmetry forbids."], "caution": "The crystal's structure or ground state is in some doubt; see the notes after the results.", "values": {"sites": {"Ir": {"isomer_shift_mm_per_s": 1.55, "quadrupole_splitting_mm_per_s": -4.87, "Vzz_1e21_V_per_m2": -30.7, "asymmetry": 0.41, "Vzz_axis": "along c (towards a neighbouring Ir)", "contact_hyperfine_field_T": null}}}, "structure": {"cell": {"a": 9.355, "b": 13.842, "c": 6.336, "beta": 118.74}, "sites": [["Ca", "8f", 0.1144, 0.1682, 0.0778], ["Ca", "8f", 0.2205, 0.4396, 0.3073], ["Ir", "4e", 0, 0.0009, 0.25], ["Sb", "4e", 0, 0.6339, 0.25]], "relaxed_in": "r²SCAN", "starting_structure": "a calculated one from the Alexandria database"}, "ground_state": {"method": "r²SCAN", "program": "dft", "energy_above_hull_meV_per_atom": 44, "magnetic_order": "ferromagnetic", "kind_of_order_is_decided_in_this_method": false}, "notes_on_the_results": {"notes": ["The parameters are for atoms at rest. Velocities are for the γ ray of 73 keV. The splitting has the sign of eQVzz, for the ground level's tabulated quadrupole moment Q of +751 mb (Stone, IAEA, INDC(NDS)-0833, 2021).", "At Ir the calculation gives a contact hyperfine field of +26.2 T, counted as positive along the crystal's net spin moment.", "The isomer shift is against Ir metal, from the density at the nucleus by a straight line that is fitted to the measured shifts of 7 sites. So few sites make the known error itself unsure, and five of them are complex ions, which we calculated in salts of our own choice.", "The remaining notes are on the crystal's structure and ground state.", "The magnetic order is undecided, since a rougher run with opposed spins, which are slight within the atomic spheres, ended near or below parallel spins and wasn't followed up. DFT often gives a metal weak moments that the real one lacks, so this one's may not be real."]}, "run_times": {"this_property": ["r²SCAN single point with electric field gradients (12 atoms, 528 k-points, spin-polarised): 3.6 min on 16 vCPUs (Intel Xeon).", "r²SCAN single point with electric field gradients on a coarser k-mesh as a check (12 atoms, 288 k-points, spin-polarised): 2.6 min on 16 vCPUs (Intel Xeon).", "Together these used 99 vCPU-minutes."]}}